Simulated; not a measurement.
{"formula": "AgIn3P2Se2", "space_group": "P-4m2", "property": "lattice thermal conductivity", "of": {"temperature_K": 600}, "method": {"name": "the phonons' Boltzmann equation with three-phonon, four-phonon and isotope scattering, and wave-like tunnelling between branches, on forces from r²SCAN+rVV10", "program": "The DFT code, phono3py 4.13 and FourPhonon 1.3, with our own scripts for the force constants", "known_error": "In our tests near 300 K, some in PBEsol, crystals that were too anharmonic for this method or had imaginary modes came out at 0.3 to 4 times the measured value."}, "notes": ["The crystal is taken as perfectly ordered, and any mixing of its elements on one kind of site, as in a solid solution, would usually lower the conductivity, and greatly if their masses differ widely.", "An element's sites are numbered in the order in which the structure lists them.", "Wavevectors q are in the reciprocal axes of the conventional cell.", "The remaining notes are on the crystal's structure and ground state.", "r²SCAN+rVV10 puts Cu's and Ag's filled d levels too high, so such a compound's gap is typically 0.6 to 1.1 eV too narrow, and can close."], "caution": "Some of these results are doubtful; see the notes after them.", "values": {"conductivity_W_per_m_K": null}, "structure": {"cell": {"a": 4.175, "c": 12.172}, "sites": [["Ag", "1a", 0, 0, 0], ["In", "1d", 0, 0, 0.5], ["In", "2f", 0.5, 0.5, 0.2597], ["P", "2g", 0, 0.5, 0.3795], ["Se", "2g", 0, 0.5, 0.8686]], "relaxed_in": "r²SCAN+rVV10", "starting_structure": "a calculated one, made by putting other elements into a structure from the Materials Project or the Crystallography Open Database and relaxing it with the learned potential PET-OMat"}, "ground_state": {"method": "r²SCAN+rVV10", "program": "dft", "energy_above_hull_meV_per_atom": 12, "magnetic_order": "none"}, "notes_on_the_results": {"notes": ["The conductivity isn't settled, since at 600 K the calculated widths of its phonons are on average 9.6% of their frequencies, and we trust this perturbation theory only up to 8%. Without four-phonon scattering, whose calculated rates are unsure once they are so high, the mean width would be 4.4%. The fitted force constants give no imaginary phonon.", "The solution itself came to 0.73 W/(m K), as a mean over directions. That and the figures below may be far off, and count as no values. In our tests, crystals that were too anharmonic mostly came out at 0.4 to 0.9 times their measured conductivities, but CuI at 4 times. The force constants were fitted to the forces in 140 randomly displaced supercells, with Born charges found by perturbation theory with r²SCAN.", "By direction, the solution came to 0.92 W/(m K) in the plane of a and b, and 0.35 along c.", "The heat capacity is 1.53 MJ/(m³ K). In displacements as large as classical thermal motion's, the cubic forces are 28% of the harmonic ones. The strongest bonds set that figure, which says little of a loosely held atom. Over all the modes, most of which carry little heat, the phonons' widths are on average 9.6% of their frequencies, and would be 4.4% without four-phonon scattering. Four-phonon collisions make 47% of the scattering of those that carry the heat.", "Half of the heat is carried by phonons below 59 cm⁻¹, and nine tenths below 114, in a spectrum that reaches 344 and whose widest gap runs from 216 to 304. Half is carried by free paths of over 4.2 nm, in modes that hold 5.2% of the heat capacity. Half is carried by phonons that are faster than 1.3 km/s, and half by those that live longer than 3.2 ps. These medians follow whichever modes still carry the heat, so more scattering can raise them. Those figures are of the mean over directions. In the worst one, half of the heat is carried by modes that hold 0.20% of the heat capacity, and the carriers' velocities have a median component that way of 1.7 km/s, and their lifetimes a median of 3.4 ps. In the best, those are 3.1%, 1.1 km/s and 3.2 ps.", "By frequency, in steps of 20 cm⁻¹ from zero, the shares of the heat are 13, 14, 25, 28, 9, 2, 2 and 3%, with 4% above 160. By branch, counted from the lowest at each wavevector, the first 6 carry 6, 11, 7, 11, 14 and 9%, and the other 18 together 41%.", "These are the 8 modes with the largest shares of the heat on this mesh of 1,445 wavevectors, each with its number of equivalent wavevectors, its frequency, speed and lifetime, and their joint share: branch 2 at q = (1/17, 0, 0), ×4, 10 cm⁻¹, 2.1 km/s, 35 ps, 2.4%; branch 1 at q = (1/17, 0, 0), ×4, 7 cm⁻¹, 1.5 km/s, 62 ps, 2.2%; branch 2 at q = (1/17, 0, 1/5), ×8, 13 cm⁻¹, 1.8 km/s, 17 ps, 1.6%; branch 3 at q = (0, 0, 1/5), ×2, 21 cm⁻¹, 3.9 km/s, 7.1 ps, 1.0%; branch 5 at q = (1/17, 1/17, 1/5), ×8, 36 cm⁻¹, 3.2 km/s, 3.8 ps, 1.0%; branch 2 at q = (1/17, 1/17, 0), ×4, 14 cm⁻¹, 1.8 km/s, 22 ps, 1.0%; branch 2 at q = (2/17, 1/17, 0), ×8, 20 cm⁻¹, 1.9 km/s, 12 ps, 0.9%; branch 1 at q = (1/17, 0, 1/5), ×8, 12 cm⁻¹, 1.5 km/s, 13 ps, 0.8%. The modes nearest Γ also stand for the longer waves that the mesh misses, so their shares, and those of the lowest frequencies, depend on the mesh. The four-phonon rates are sampled at random, so the lifetime and share of a mode that is scattered mostly that way can be far off.", "It would be 106% higher without four-phonon scattering, the same with one isotope of each element, and 1% lower by relaxation times, which treat every collision as resisting the flow. The rise without four-phonon scattering is more than those collisions' share suggests, partly since it rests on modes with little other scattering, which are sampled coarsely. Tunnelling between modes gives 20% of it, or 0.14 W/(m K), which is left out of the shares of the heat above. Our own correction for the longest sound waves, which phono3py's mesh samples poorly, gives 4% of the conductivity. In grains of 100 nm, whose walls scatter every phonon, it is 0.68 W/(m K), or 93% as much. Of the heat in those grains, tunnelling aside, half is carried below 61 cm⁻¹ and nine tenths below 125, and the lowest three branches carry 21%. With the bulk crystal's tunnelling, the conductivity within such a grain is 0.87 W/(m K) along a, 0.87 along b and 0.32 along c. Tunnelling isn't calculated again for the mean values without four-phonon scattering, with one isotope of each element and in grains, but is held at 0.14 W/(m K).", "By the fitted force constants, the lowest optical mode at Γ is 25 cm⁻¹, moving the atoms mostly perpendicular to c, with 53% of its kinetic energy on Ag, 25% on Se and 20% on In (16% on In2); and the lowest mode of the waves that double the cell, at Z, is 18 cm⁻¹, moving the atoms mostly perpendicular to c, with 46% of its kinetic energy on Ag, 25% on Se and 25% on In (16% on In2). Under 40 cm⁻¹ the fit can be off by tens of cm⁻¹, and can hide a weak instability.", "At 600 K its phonons are strongly damped. Heat then also shifts their frequencies, which is left out, and can change the value by a third or more.", "A separate calculation of its harmonic spectrum, by frozen waves, found no imaginary mode at its own wavevectors."]}, "run_times": {"this_property": ["Drawing of randomly displaced supercells: 1 s on 4 vCPUs (AMD EPYC).", "r²SCAN+rVV10 single point, 144 runs: from 13 s (24 atoms, 30 k-points) to 71 s (40 atoms, 48 k-points) on 16 vCPUs, summing to 56 min.", "r²SCAN DFPT permittivity and Born charges with their ground state (8 atoms, 243 k-points, further k-points of its own for the field's response): 40 s on 16 vCPUs (AMD EPYC).", "phono3py and FourPhonon, phonon Boltzmann transport with three-phonon scattering and randomly sampled four-phonon processes, after a fit of force constants to given forces (8 atoms, 1,445 three-phonon q-points): 3.5 min on 16 vCPUs (AMD EPYC).", "Together these used 16 vCPU-hours."]}}